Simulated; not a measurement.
{"step": "Ru(C2H5)(CO)2* → Ru(CO)2* + C2H5*", "face": "Ru(10-15)", "about": "Part of a network of reactions for the thermal atomic layer deposition of Ru on itself. The slab was cut from the crystal at rev-vdW-DF2's lattice (a = 2.711, c = 4.276 Å), and is 7.2 Å thick, with its lowest 50% of atoms held. It has narrow (0001) terraces, between steps of both close-packed sorts. In rev-vdW-DF2's tests of this slab with Cl, CO and an adatom, a finer k-mesh than the energies' moved an energy of adsorption by up to 0.01 eV (0.6%), a wider cell (where the site was the same) by 0.01 eV (0.6%), and more held layers by 0.13 eV (7.0%), where the percentages are of those energies' mean size.", "method": "Plane-wave PAW DFT in our DFT code. rev-vdW-DF2 made the structures and vibrations, from starts that learned potentials proposed, and r²SCAN+rVV10, optB88-vdW and RPBE are single points on those structures. optB88-vdW is close kin to rev-vdW-DF2, so their agreement shows little, and RPBE has no dispersion, so it binds large fragments too weakly. A star marks what is adsorbed. Each fragment is alone in its cell on a clean face, where a film that grows is crowded and rough. Energies are electronic, with no zero-point energy unless they say so. The slab is Ru80, with its lowest 40 atoms held, in a cell of 1.35 nm² by 25 Å, with a dipole correction. Its k-mesh is 2×2 shifted for structures and 3×3 for energies, which are extrapolated from a Gaussian smearing of 0.2 eV. Each energy had a search for lower electronic states. rev-vdW-DF2's also tested for a magnet, and the other methods have spin only where it found one. Wavenumbers are with the slab held still, so by the reduced mass the stretch of a bond to one of its atoms is too low, by up to about half where that atom is much the lighter. Reactants and products are each at their lowest found, and apart, from runs that aren't among those timed here. Atoms count as bonded within 1.22 times the sum of their covalent radii plus 0.1 Å, and hollows of different stacking aren't told apart.", "search": "The learned potential PET-MAD began 18 scans and 40 guesses with the bonds half made, and refined the lowest, which it also tried at 24 other places. Another learned potential climbed from 32 copies of the lowest tops. DFT tried 3 of the lowest paths, and a lower one may exist. Moves between sites and conformers are taken to be faster than the step. One calculator jumped between all these structures, which is the likely cause of any warning on its trajectory's energy.", "known_errors": ["Against 15 barriers of small molecules on Ru, Rh, Ir and NiAl, derived from measurements (three are those of functionals that match molecular beams, one of them RPBE), the mean absolute error was 0.41 eV (46% of the mean size) in rev-vdW-DF2, 0.50 (55%) in r²SCAN+rVV10, 0.35 (39%) in optB88-vdW and 0.16 (18%) in RPBE. On average rev-vdW-DF2 put the 7 from the gas 0.56 eV (77%) too low, the 5 splittings on the surface 0.29 eV (31%) too low and the 3 recombinations 0.28 eV (22%) too high. In rev-vdW-DF2, 29 differences between them of over 0.2 eV (0.87 on average) were 58% off, and 86% had the right sign. So rev-vdW-DF2 missed our pass mark (0.2 eV and 25%, with differences under 50% off and 85% right in sign). RPBE met it. Trends between faces are barely tested. No measured case had a halogen, a precursor or a large ligand, or was on Mo or a silicide.", "In all 26 whole reactions that were checked against tabulated enthalpies (of metal halides, carbonyls and RuO₄), all four methods put the way from the gaseous precursor to the film too far uphill, by a mean 1.6 to 1.9 eV a molecule (47% to 57% of the mean size). Their spread doesn't show this error, and how it's shared among the steps is unknown.", "A random 162 steps were searched again on PET-MAD alone, about three times as hard and from another seed. In rev-vdW-DF2 its top was over 0.1 eV lower (about 14% of a typical barrier) in 24, and that much higher in 11. Only 10 of the lower ones were converged saddles that lead to the products, and those were at most 0.5 eV lower.", "As a test of the program alone, VASP made r²SCAN+rVV10 single points on the same structures for 1099 steps of smaller fragments without spin. Its barriers differed from our DFT code's by a mean 0.004 eV (0.6% of their mean size), and by at most 0.03."], "outcome": "The top is a saddle that was converged on DFT's forces, with a negative curvature along its mode. DFT relaxations from its two sides gave the structures before and after it. Those could stop at 0.05 eV/Å, so either may be a shelf and no true minimum.", "top_above_the_reactants_eV": {"rev-vdW-DF2": 0.23, "r²SCAN+rVV10": 0.28, "optB88-vdW": 0.15, "RPBE": -0.1, "range": "0.38 eV, 200% of their mean size (0.13 eV without RPBE)"}, "reaction_energy_eV": {"rev-vdW-DF2": -0.11, "r²SCAN+rVV10": -0.08, "optB88-vdW": -0.07, "RPBE": -0.38, "range": "0.31 eV, 194% of their mean size (0.04 eV without RPBE)", "signs": "agree"}, "rates": {"about": "By transition-state theory, at kT/h over the highest in free energy of the top and the two sides, with no tunnelling, diffusion or count of equivalent paths. Where two fragments meet, a constant is per site, and is to be multiplied by both coverages. The adsorbate's atoms vibrate harmonically on a rigid slab, with imaginary modes and those under 50 cm⁻¹ raised to that, which understates the entropy of what is loosely bound.", "°C": [200, 300, 400], "forward": {"rev-vdW-DF2_zero_point_change_to_the_top_eV": 0.01, "rev-vdW-DF2_prefactor_over_the_top_at_300_°C_per_s": "5.1e+13", "log10_rate_constant_per_s": {"rev-vdW-DF2": [11.1, 11.6, 12.0], "r²SCAN+rVV10": [10.5, 11.1, 11.6], "optB88-vdW": [11.9, 12.3, 12.5], "RPBE": [13.0, 13.1, 13.1], "range": [2.5, 2.0, 1.5], "range_without_RPBE": [1.4, 1.2, 0.9]}}, "backward": {"rev-vdW-DF2_zero_point_change_to_the_top_eV": 0.02, "rev-vdW-DF2_prefactor_over_the_top_at_300_°C_per_s": "1.6e+13", "log10_rate_constant_per_s": {"rev-vdW-DF2": [9.3, 10.0, 10.5], "r²SCAN+rVV10": [9.1, 9.8, 10.3], "optB88-vdW": [10.6, 11.1, 11.4], "RPBE": [8.4, 9.1, 9.7], "range": [2.2, 2.0, 1.7], "range_without_RPBE": [1.5, 1.3, 1.1]}}}, "in_rev-vdW-DF2": {"apart": {"Ru(C2H5)(CO)2*": "Ru to 5 Ru; C to 1 Ru (×3); O to 1 Ru", "Ru(CO)2*": "Ru to 5 Ru; C to 1 Ru; C to 2 Ru", "C2H5*": "C to 2 Ru; C to 1 Ru; H to 1 Ru"}, "along_the_path": {"before": {"eV_against_the_top_on_the_structures_mesh": -0.01, "parting_Ru1–C2_Å": 2.45, "bonded": "Ru to 5 Ru; C to 1 Ru (×3)"}, "top": {"eV_against_the_top_on_the_structures_mesh": 0.0, "parting_Ru1–C2_Å": 2.65, "bonded": "Ru to 5 Ru; C to 1 Ru (×3)"}, "after": {"eV_against_the_top_on_the_structures_mesh": -0.26, "parting_Ru1–C2_Å": 3.71, "bonded": "Ru to 5 Ru; C to 2 Ru; H to 1 Ru; C to 1 Ru (×2)"}}, "at_the_top": {"bonds_to_the_slab_Å": {"Ru1–Ru(s)": [2.57, 2.66, 2.68, 2.68, 2.71], "C2–Ru(s)": [2.11], "C9–Ru(s)": [2.13], "C11–Ru(s)": [2.44]}, "own_bonds_Å": {"C2–H4": 1.14, "C2–C5": 1.53, "Ru1–C9": 2.0, "C9–O10": 1.19, "Ru1–C11": 1.9, "C11–O12": 1.17}, "bader_charge_e": -0.57, "bader_charges_e": {"Ru1": 0.37, "C2": -0.23, "C5": 0.03, "C9": 0.71, "O10": -1.11, "C11": 0.78, "O12": -1.11}, "work_function_eV": {"clean": 4.87, "with_it": 5.05}, "d_band_centre_of_the_bonded_atoms_when_clean_eV": -1.45, "largest_move_of_a_slab_atom_Å": 0.12, "wavenumbers_cm-1": "49i 31 48 68 76 112 119 125 151 168 175 200 253 378 395 400 427 433 458 555 848 929 972 1141 1149 1326 1352 1427 1434 1753 1854 2483 2624 2920 2989 3017", "structure_Å": "Ru1 0.00 0.00 0.69; C2 1.53 -1.89 1.73; H3 1.35 -3.01 1.64; H4 0.46 -1.56 1.96; C5 2.44 -1.57 2.91; H6 2.61 -0.49 3.00; H7 3.42 -2.06 2.81; H8 1.99 -1.91 3.86; C9 -1.86 -0.11 1.43; O10 -2.52 -0.10 2.41; C11 0.58 1.38 1.85; O12 0.75 2.22 2.65; Ru(s) -0.25 1.34 -1.49; Ru(s) 0.06 -1.44 -1.55; Ru(s) -2.31 -0.27 -0.65; Ru(s) 2.01 1.58 -0.11; Ru(s) 2.32 -1.18 -0.09"}}, "notes": ["In RPBE the top lies below the reactants or the products, so the barrier is only the rise to the higher of those."], "run_times": ["a search for a fragment's poses with the learned potential PET-MAD (92 atoms): 895 s on 16 vCPUs (AMD EPYC).", "a search for a step's saddles with the learned potential PET-MAD (92 atoms): 2,253 s on 16 vCPUs (Intel Xeon).", "rev-vdW-DF2 search for a saddle and its ends in our DFT code, with the learned potential PET-MAD choosing the steps, 2 runs (92 atoms): 363 to 1,553 s each on 16 vCPUs (AMD EPYC).", "rev-vdW-DF2 relaxation of a slab in our DFT code (80 atoms): 45 s on 16 vCPUs (AMD EPYC).", "rev-vdW-DF2 single point on a slab in our DFT code, with a search for lower electronic states, 3 runs (80 to 92 atoms): 31 to 463 s each on 16 vCPUs (AMD EPYC).", "r²SCAN+rVV10 single point on a slab in our DFT code, with a search for lower electronic states, 2 runs (80 to 92 atoms): 170 to 290 s each on 16 vCPUs (AMD EPYC).", "optB88-vdW single point on a slab in our DFT code, with a search for lower electronic states, 2 runs (80 to 92 atoms): 45 to 91 s each on 16 vCPUs (AMD EPYC).", "RPBE single point on a slab in our DFT code, with a search for lower electronic states, 2 runs (80 to 92 atoms): 39 to 182 s each on 16 vCPUs (AMD EPYC, Intel Xeon).", "searches for saddles and their ends with a learned potential, and not DFT (92 atoms): 37 s on one shared H100.", "rev-vdW-DF2 force constants of an adsorbate by finite differences in our DFT code, 2 runs (92 atoms): 1,954 to 2,730 s each on 16 vCPUs (Intel Xeon)."]}